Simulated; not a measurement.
{"material": "amorphous Mg₀.₆Si₀.₄O₁.₀₂N₀.₂₅ on SiGe", "family": "amorphous insulators on silicon, germanium and other cubic channels", "design": {"channel": "SiGe", "host": "Mg", "guest": "Si", "share": 0.4, "nitrogen": 0.2}, "what": "one cell of amorphous Mg₀.₆Si₀.₄O₁.₀₂N₀.₂₅", "formula": "Mg33N14O56Si22", "method": "Quenched from the melt with the learned potential PET-MAD, which also gave the vibrations, and relaxed with its cell in r²SCAN (our DFT code). The gap with vibrations is from one snapshot, so its difference from the gap at rest is noisy. A gap is at Γ. It passes over one filled level for every 20 anions, and up to as many empty ones that are spread over fewer than ten atoms. The optical permittivity is from r²SCAN in VASP.", "check_against_measurements": {"summary": "This method failed its check, against internal photoemission from one group on 12 channels and photoemission from seven groups on silicon. Between channels, a change in the insulator's conduction edge over the channel's valence edge was 0.68 eV off (root mean square), where 0.5 was allowed and predicting no change gives 0.70. A change of insulator was 0.69 eV off for electrons, against 0.64, and 0.87 for holes, against 0.92. Without silica, both were about twice as far off as predicting no change. Against internal photoemission, the conduction edges of insulators other than silica lay 0.5 eV too low on silicon, on average, and 0.5 eV too high on germanium. Barriers for holes were 0.7 eV too high on average, and Al₂O₃'s and HfO₂'s on silicon 0.9 to 2.3 eV too high. Nine of the alloy channels weren't compared, SiGe among them. The channel's gap, which the barrier for electrons subtracts, is unchecked, as are the density, the permittivity and the bonds.", "properties": {}}, "caveats": ["By our own rule, a cell is partly crystallised if its cations' strongest Bragg peak is over half a perfect crystal's. Glassy ones have 0.15 to 0.4 of it, and some lie between.", "The hybrid's gaps of these glasses can miss those of real films by about 2 eV either way. Silica's is 9.9 eV against a measured 8.9 (Afanas'ev and Stesmans, 2000)."], "quench_ps": 14.1, "partly_crystallised": false, "density_g_cm3": 2.735, "optical_permittivity_zz": 2.786, "gap_ev": {"r2scan": 3.348, "hse06": 4.211, "dielectric_dependent_pbe0": 5.877, "dielectric_dependent_pbe0_with_vibrations": 5.616}, "cations": {"Mg": {"anions_around": 4.606, "median_bond_angstrom": 2.067}, "Si": {"anions_around": 3.955, "median_bond_angstrom": 1.652}}, "largest_force_left_ev_angstrom": 0.046, "structure_from_learned_potential": {"lattice_angstrom": [[11.571, 0.0, 0.0], [0.0, 11.571, 0.0], [0.0, 0.0, 11.571]], "sites_fractional": [["O", 0.0877, 0.9692, 0.1893], ["Si", 0.7837, 0.6078, 0.5537], ["O", 0.1568, 0.7044, 0.1426], ["N", 0.0193, 0.2655, 0.8416], ["Mg", 0.6339, 0.5328, 0.0899], ["O", 0.0404, 0.4859, 0.928], ["Mg", 0.3055, 0.4717, 0.9471], ["O", 0.6315, 0.3866, 0.7944], ["Mg", 0.6425, 0.2223, 0.8093], ["O", 0.4457, 0.3138, 0.4371], ["O", 0.4873, 0.2085, 0.2514], ["O", 0.7736, 0.7974, 0.9237], ["Mg", 0.8246, 0.228, 0.4765], ["N", 0.4532, 0.3613, 0.9603], ["Mg", 0.555, 0.2584, 0.0689], ["O", 0.1362, 0.0608, 0.9822], ["Mg", 0.666, 0.6675, 0.2808], ["Mg", 0.7323, 0.5245, 0.823], ["Mg", 0.1534, 0.0826, 0.3157], ["Mg", 0.3851, 0.9984, 0.4324], ["Si", 0.9269, 0.4576, 0.425], ["Si", 0.0837, 0.8605, 0.457], ["Si", 0.9356, 0.4652, 0.0199], ["Mg", 0.3363, 0.2206, 0.9599], ["O", 0.2626, 0.8893, 0.058], ["Mg", 0.3901, 0.4703, 0.3544], ["Si", 0.7678, 0.0622, 0.0279], ["O", 0.1077, 0.8436, 0.5975], ["Mg", 0.628, 0.0367, 0.5783], ["O", 0.3887, 0.2236, 0.6484], ["O", 0.517, 0.5632, 0.2488], ["Mg", 0.6053, 0.9279, 0.2421], ["O", 0.1894, 0.8637, 0.7965], ["N", 0.6974, 0.9516, 0.0937], ["Si", 0.8882, 0.6095, 0.2144], ["O", 0.0889, 0.6768, 0.7585], ["Mg", 0.3038, 0.4622, 0.6642], ["Mg", 0.784, 0.2978, 0.0334], ["O", 0.92, 0.2492, 0.6174], ["O", 0.2491, 0.623, 0.5972], ["O", 0.9151, 0.656, 0.5714], ["O", 0.7648, 0.5453, 0.2201], ["Si", 0.1903, 0.006, 0.0995], ["Mg", 0.513, 0.0179, 0.9379], ["N", 0.3289, 0.6479, 0.3563], ["O", 0.8911, 0.7458, 0.237], ["O", 0.0924, 0.2371, 0.2964], ["O", 0.8654, 0.147, 0.0939], ["O", 0.4466, 0.9882, 0.2683], ["O", 0.5671, 0.1059, 0.7186], ["N", 0.6816, 0.1619, 0.962], ["Mg", 0.8982, 0.7433, 0.4144], ["Si", 0.4451, 0.8569, 0.6364], ["O", 0.2332, 0.4374, 0.283], ["O", 0.7925, 0.0555, 0.5481], ["N", 0.2866, 0.664, 0.9465], ["O", 0.8847, 0.3446, 0.3533], ["Si", 0.4397, 0.6841, 0.267], ["N", 0.7314, 0.6817, 0.4422], ["Si", 0.4229, 0.1004, 0.7162], ["N", 0.0851, 0.0871, 0.6863], ["Si", 0.5203, 0.4418, 0.8639], ["Mg", 0.7275, 0.3896, 0.2863], ["Si", 0.0717, 0.817, 0.735], ["O", 0.9389, 0.3542, 0.102], ["Si", 0.3429, 0.2558, 0.5207], ["Si", 0.2721, 0.7464, 0.0697], ["N", 0.2021, 0.3324, 0.0021], ["Mg", 0.6293, 0.8108, 0.4597], ["O", 0.582, 0.5642, 0.9199], ["O", 0.7136, 0.935, 0.375], ["O", 0.4365, 0.7534, 0.7358], ["O", 0.8124, 0.461, 0.9542], ["N", 0.9409, 0.871, 0.761], ["O", 0.4613, 0.1147, 0.0638], ["O", 0.9944, 0.8019, 0.9798], ["Si", 0.5412, 0.2195, 0.3839], ["O", 0.5809, 0.8757, 0.6033], ["Mg", 0.9363, 0.2235, 0.2362], ["Mg", 0.1472, 0.3548, 0.4058], ["Mg", 0.1678, 0.6129, 0.2927], ["Mg", 0.0872, 0.6575, 0.939], ["O", 0.435, 0.5055, 0.7675], ["N", 0.3768, 0.9867, 0.6283], ["O", 0.2588, 0.3647, 0.5334], ["Mg", 0.9352, 0.9862, 0.6301], ["Si", 0.3491, 0.6577, 0.4998], ["O", 0.9623, 0.5539, 0.3223], ["Mg", 0.9897, 0.1361, 0.9651], ["O", 0.0856, 0.7335, 0.4], ["N", 0.2653, 0.1119, 0.1764], ["Mg", 0.0734, 0.6069, 0.5929], ["O", 0.5286, 0.1019, 0.4566], ["O", 0.7053, 0.5963, 0.6718], ["O", 0.5372, 0.778, 0.3148], ["Mg", 0.2058, 0.0281, 0.5803], ["Si", 0.8324, 0.9996, 0.4176], ["O", 0.6651, 0.3643, 0.1337], ["Mg", 0.4687, 0.7055, 0.9117], ["O", 0.3927, 0.7272, 0.1423], ["N", 0.9458, 0.9131, 0.4536], ["Si", 0.0139, 0.2091, 0.7086], ["O", 0.2814, 0.1462, 0.4584], ["O", 0.5504, 0.8482, 0.9473], ["Si", 0.8968, 0.8645, 0.8987], ["O", 0.6671, 0.2741, 0.3941], ["Mg", 0.1902, 0.3052, 0.1725], ["Si", 0.4087, 0.0986, 0.1919], ["Si", 0.6715, 0.8253, 0.0207], ["O", 0.1865, 0.9523, 0.4249], ["Mg", 0.2035, 0.0255, 0.8318], ["O", 0.0455, 0.4571, 0.4962], ["O", 0.449, 0.5625, 0.5289], ["Mg", 0.5349, 0.6025, 0.6659], ["Mg", 0.0208, 0.8189, 0.1483], ["O", 0.8665, 0.1143, 0.348], ["O", 0.9516, 0.5857, 0.0922], ["O", 0.6551, 0.7143, 0.1061], ["Si", 0.1194, 0.3644, 0.8874], ["O", 0.8103, 0.4741, 0.5027], ["N", 0.3684, 0.0897, 0.8476], ["O", 0.3907, 0.7928, 0.5202], ["O", 0.2044, 0.4281, 0.7938], ["O", 0.8707, 0.0022, 0.9386], ["Mg", 0.2666, 0.7104, 0.7719]]}, "structure_after_r2scan": {"lattice_angstrom": [[11.765, -0.052, -0.078], [-0.052, 11.378, 0.311], [-0.078, 0.311, 11.403]], "sites_fractional": [["O", 0.1019, 0.9749, 0.1827], ["Si", 0.7871, 0.5978, 0.5612], ["O", 0.1583, 0.7112, 0.1374], ["N", 0.0073, 0.2799, 0.8304], ["Mg", 0.6217, 0.5317, 0.1089], ["O", 0.0331, 0.5006, 0.9192], ["Mg", 0.3139, 0.4812, 0.9665], ["O", 0.6196, 0.3875, 0.8069], ["Mg", 0.6532, 0.2246, 0.8039], ["O", 0.4491, 0.317, 0.4278], ["O", 0.4861, 0.2019, 0.2514], ["O", 0.7789, 0.8002, 0.9108], ["Mg", 0.8118, 0.2094, 0.4721], ["N", 0.4508, 0.3565, 0.9898], ["Mg", 0.562, 0.2459, 0.0826], ["O", 0.1386, 0.0739, 0.9708], ["Mg", 0.7112, 0.7196, 0.2685], ["Mg", 0.724, 0.5268, 0.8371], ["Mg", 0.175, 0.0929, 0.3005], ["Mg", 0.3806, 0.9918, 0.4459], ["Si", 0.9224, 0.4438, 0.4405], ["Si", 0.0814, 0.8709, 0.4468], ["Si", 0.9398, 0.4677, 0.0196], ["Mg", 0.3214, 0.2257, 0.9724], ["O", 0.265, 0.8952, 0.0421], ["Mg", 0.3706, 0.4643, 0.3381], ["Si", 0.7761, 0.0597, 0.0238], ["O", 0.1096, 0.8506, 0.5894], ["Mg", 0.6218, 0.0289, 0.5876], ["O", 0.3904, 0.2314, 0.6458], ["O", 0.4966, 0.5466, 0.2351], ["Mg", 0.5918, 0.937, 0.2221], ["O", 0.1912, 0.8708, 0.7882], ["N", 0.7184, 0.9392, 0.092], ["Si", 0.8899, 0.602, 0.2225], ["O", 0.0891, 0.6828, 0.7662], ["Mg", 0.3073, 0.4629, 0.6573], ["Mg", 0.7827, 0.2962, 0.0361], ["O", 0.8997, 0.1995, 0.6262], ["O", 0.2434, 0.6242, 0.5944], ["O", 0.9239, 0.6273, 0.5839], ["O", 0.7635, 0.5488, 0.2292], ["Si", 0.1983, 0.0109, 0.0863], ["Mg", 0.5259, 0.0268, 0.9363], ["N", 0.3364, 0.6471, 0.3579], ["O", 0.8888, 0.7421, 0.2362], ["O", 0.0938, 0.2368, 0.286], ["O", 0.872, 0.1471, 0.0883], ["O", 0.431, 0.9747, 0.2888], ["O", 0.5679, 0.1068, 0.7244], ["N", 0.6836, 0.1615, 0.9634], ["Mg", 0.9136, 0.7307, 0.426], ["Si", 0.4413, 0.8556, 0.6425], ["O", 0.21, 0.453, 0.2705], ["O", 0.776, 0.0342, 0.5347], ["N", 0.2881, 0.6659, 0.9503], ["O", 0.882, 0.3369, 0.3591], ["Si", 0.4471, 0.6772, 0.2636], ["N", 0.7459, 0.6839, 0.4475], ["Si", 0.4248, 0.1065, 0.7233], ["N", 0.1035, 0.1043, 0.6842], ["Si", 0.5118, 0.4345, 0.8811], ["Mg", 0.7256, 0.3915, 0.2979], ["Si", 0.0733, 0.8234, 0.7283], ["O", 0.9645, 0.3518, 0.1022], ["Si", 0.3461, 0.2612, 0.5132], ["Si", 0.275, 0.7514, 0.0672], ["N", 0.1967, 0.3505, 0.9799], ["Mg", 0.6265, 0.7987, 0.4604], ["O", 0.5735, 0.5643, 0.9224], ["O", 0.7113, 0.917, 0.3524], ["O", 0.4324, 0.7481, 0.7443], ["O", 0.8163, 0.4566, 0.9599], ["N", 0.947, 0.8815, 0.7531], ["O", 0.5077, 0.0654, 0.0972], ["O", 0.9935, 0.8111, 0.9828], ["Si", 0.5386, 0.2162, 0.385], ["O", 0.5737, 0.8657, 0.6028], ["Mg", 0.9359, 0.2177, 0.2383], ["Mg", 0.1411, 0.352, 0.4009], ["Mg", 0.1723, 0.6263, 0.2956], ["Mg", 0.0883, 0.67, 0.9481], ["O", 0.4168, 0.4934, 0.7869], ["N", 0.3785, 0.9896, 0.641], ["O", 0.2695, 0.3776, 0.512], ["Mg", 0.929, 0.0058, 0.6204], ["Si", 0.348, 0.6621, 0.5036], ["O", 0.9606, 0.5501, 0.3395], ["Mg", 0.9913, 0.1439, 0.9599], ["O", 0.0855, 0.7495, 0.3802], ["N", 0.2838, 0.1165, 0.1476], ["Mg", 0.0739, 0.5621, 0.638], ["O", 0.5233, 0.097, 0.4637], ["O", 0.705, 0.5909, 0.678], ["O", 0.5487, 0.7655, 0.3053], ["Mg", 0.2053, 0.0205, 0.5831], ["Si", 0.8219, 0.9858, 0.4053], ["O", 0.6725, 0.3575, 0.1419], ["Mg", 0.4684, 0.7144, 0.9238], ["O", 0.3957, 0.7376, 0.1401], ["N", 0.9435, 0.9141, 0.4469], ["Si", 0.0137, 0.2097, 0.7059], ["O", 0.2848, 0.1519, 0.4535], ["O", 0.5617, 0.8554, 0.9374], ["Si", 0.9003, 0.8721, 0.8911], ["O", 0.6634, 0.2679, 0.4001], ["Mg", 0.1453, 0.3439, 0.152], ["Si", 0.4149, 0.0846, 0.1965], ["Si", 0.6814, 0.8247, 0.0102], ["O", 0.1861, 0.9631, 0.4195], ["Mg", 0.2135, 0.0318, 0.8285], ["O", 0.0376, 0.4217, 0.5142], ["O", 0.4489, 0.5754, 0.5521], ["Mg", 0.5339, 0.601, 0.6899], ["Mg", 0.0229, 0.8251, 0.1552], ["O", 0.8496, 0.1096, 0.3375], ["O", 0.955, 0.5807, 0.1011], ["O", 0.6587, 0.7085, 0.0958], ["Si", 0.1084, 0.3831, 0.8664], ["O", 0.8046, 0.4596, 0.5124], ["N", 0.3761, 0.1014, 0.8593], ["O", 0.3788, 0.8039, 0.5228], ["O", 0.1645, 0.4454, 0.7481], ["O", 0.8733, 0.0115, 0.9259], ["Mg", 0.2634, 0.7089, 0.7718]]}, "run_times": ["r²SCAN and HSE06 on the channel's crystal in our DFT code (8 atoms): 40 s on 16 vCPUs (AMD EPYC).", "melt, quench and vibrations of the glass with PET-MAD, 6 runs (125 atoms): 2,626 to 3,524 s each on 4 vCPUs (AMD EPYC).", "r²SCAN relaxation of the glass in our DFT code, 6 runs (125 atoms): 134 to 455 s each on 16 vCPUs (AMD EPYC, Intel Xeon).", "levels of the glass in our DFT code, once with HSE06 and twice with dielectric-dependent PBE0, 6 runs (125 atoms): 234 to 472 s each on 16 vCPUs (AMD EPYC, Intel Xeon).", "melt and quench of the insulator on the channel with PET-MAD, 10 runs (250 atoms): 728 to 2,242 s each on 16 vCPUs (AMD EPYC, Intel Xeon).", "r²SCAN relaxation of the stack in our DFT code, 10 runs (250 atoms): 148 to 385 s each on 16 vCPUs (AMD EPYC, Intel Xeon)."]}